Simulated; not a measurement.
{"material": "amorphous In₈₈Ga₆Si₆ oxide", "nominal_atomic_percent": {"Ga": 2.37, "In": 34.78, "O": 60.47, "Si": 2.37}, "how_its_cells_were_made": "The learned potential PET-MAD-S 1.6 cooled 6 melts of about 100 atoms (starting temperature 3100 to 3500 K) at 68 to 220 K/ps, with its pressure corrected to DFT's, to 45% of their starting temperature, and then to 300 K in a few ps. VASP, in r²SCAN+rVV10 without spin, then relaxed each glass's atoms and volume at 0 K. Springs kept the hot anions from pairing. So fast a quench leaves more disorder than a real glass has, and the composition may really crystallise or unmix.", "cell": "Number 1 of 6. One cell's values scatter about the glass's.", "atoms_in_the_cell": {"Ga": 3, "In": 35, "O": 61, "Si": 2}, "structure": {"method": "A learned potential's quench, last relaxed in r²SCAN+rVV10 by our DFT code.", "cubic_cell_side_angstrom": 11.033, "positions_angstrom": {"Ga": [[4.84, 2.67, 4.89], [8.67, 1.35, 8.99], [4.56, 3.81, 7.96]], "In": [[7.17, 6.93, 6.64], [3.9, 0.53, 8.93], [10.78, 10.76, 3.66], [1.92, 0.77, 6.18], [8.67, 6.04, 0.69], [7.8, 4.67, 3.89], [2.26, 6.33, 8.64], [7.44, 1.51, 3.22], [0.22, 8.1, 0.29], [3.27, 9.26, 3.5], [3.02, 5.75, 5.54], [6.46, 1.26, 7.04], [10.08, 6.77, 8.38], [6.79, 9.23, 8.9], [3.39, 7.2, 0.96], [1.11, 8.54, 5.75], [10.07, 1.96, 0.77], [2.82, 2.62, 0.05], [9.88, 1.8, 5.78], [7.93, 4.24, 8.83], [6.83, 2.3, 0.26], [0.87, 6.53, 3.17], [1.78, 3.04, 3.71], [5.43, 5.27, 10.59], [9.29, 9.54, 6.87], [0.53, 0.14, 9.11], [0.43, 3.36, 8.86], [8.32, 10.06, 1.03], [6.02, 7.39, 3.18], [9.07, 7.91, 3.47], [10.39, 5.23, 5.8], [6.9, 10.04, 4.86], [4.49, 4.13, 2.34], [4.18, 9.11, 6.65], [5.3, 10.02, 0.6]], "O": [[0.89, 10.1, 10.94], [0.73, 7.52, 9.43], [7.3, 10.37, 7.03], [4.87, 3.35, 0.35], [8.44, 8.13, 8.19], [3.19, 0.57, 10.99], [1.21, 4.85, 4.73], [4.63, 0.1, 7.04], [9.95, 0.13, 1.85], [9.08, 5.79, 9.79], [5.64, 7.98, 7.65], [8.5, 0.81, 10.8], [9.53, 2.97, 9.58], [3.94, 4.36, 4.33], [3.04, 2.63, 2.14], [11.02, 8.7, 3.79], [0.42, 5.14, 7.78], [6.09, 1.01, 4.8], [3.22, 4.91, 7.4], [2.6, 9.97, 5.32], [9.27, 3.62, 4.9], [0.46, 1.91, 7.32], [6.95, 8.83, 10.98], [8.2, 8.4, 5.37], [2.19, 10.72, 8.04], [3.71, 6.34, 10.15], [5.04, 6.02, 1.65], [3.12, 1.99, 5.04], [5.13, 8.84, 4.74], [1.51, 4.38, 10.51], [2.68, 7.58, 6.95], [8.45, 1.97, 7.21], [5.91, 4.94, 8.58], [1.65, 7.91, 1.74], [3.36, 9.18, 0.02], [10.98, 10.4, 6.0], [9.63, 10.77, 8.63], [9.98, 6.09, 3.9], [6.16, 3.28, 3.5], [3.54, 2.61, 8.99], [6.44, 0.54, 1.54], [0.36, 3.35, 1.72], [9.41, 8.17, 1.16], [5.47, 3.03, 6.58], [2.25, 10.56, 2.22], [2.17, 5.27, 1.87], [7.74, 6.28, 2.49], [0.78, 1.82, 10.35], [6.49, 6.1, 4.83], [4.68, 8.61, 2.11], [7.44, 9.18, 2.91], [2.49, 7.36, 4.28], [10.83, 5.87, 1.04], [0.52, 1.51, 4.45], [6.88, 2.23, 9.14], [5.62, 10.77, 9.7], [10.61, 7.42, 6.46], [8.78, 0.38, 4.48], [8.59, 5.43, 7.1], [7.28, 4.5, 0.01], [8.35, 2.76, 1.84]], "Si": [[2.35, 10.34, 0.61], [0.92, 4.69, 0.98]]}}, "density": {"method": "The volume that VASP's r²SCAN+rVV10 gave after the learned potential's quench.", "known_error": "It was 4% from the measured density (root mean square) in 45 oxide glasses and dense films.", "g_per_cm3": 6.5}, "thermal_conductivity": {"method": "Calculated by the harmonic theory of Allen and Feldman, in r²SCAN+rVV10 without spin, by our plane-wave PAW DFT code. That relaxed the cell's atoms again at its volume, to 0.003 eV/Å, and found its force constants by perturbation theory, at 500 eV and Γ. They were interpolated to 4×4×4 wavevectors, with the long-ranged forces of the Born charges. A mode's diffusivity sums its couplings to the others by the heat flux, and we gave that sum's delta function a Gaussian's standard deviation of 1 meV, which is four spacings of the lower half of the modes. The modes have Bose–Einstein statistics, and the structure is frozen at every temperature. Anharmonicity, the long free paths of sound waves, any electrons' heat and a film's interfaces are left out.", "known_error": "It usually reads low, and it failed its check on films. For about 55 bulk oxide glasses at room temperature, it gave a median 0.8 of the measured value, and 0.65 to 1.1 for eight in ten. About a quarter of those were measured as diffusivities, which we multiplied by our own heat capacities. For 19 oxide and nitride films the median was 0.8 too, but that range was 0.5 to 1.6, and it predicted the changes between one laboratory's films no better than assuming none. In–Zn and In–Ga–Zn oxides read 0.45 to 0.75, and no oxide of Hf or Zr could be checked. Other temperatures are nearly unchecked, and the cold values can be much lower still, as Si₃N₄'s was at 100 K.", "at_300_k_w_per_m_k": 0.73, "along_x_y_and_z_at_300_k_w_per_m_k": [0.746, 0.706, 0.737], "by_temperature_w_per_m_k": {"100 K": 0.418, "150 K": 0.545, "200 K": 0.632, "250 K": 0.69, "300 K": 0.73, "400 K": 0.777, "500 K": 0.802, "600 K": 0.817}}, "dielectric_response": {"method": "Perturbation theory in r²SCAN+rVV10 by our DFT code, on a shifted 2×2×2 mesh, with the ions' part from the harmonic modes at Γ. One soft mode can dominate that part in a cell.", "known_error": "These weren't themselves checked against measurements. In 356 oxide cells both constants were a median 2% above those of a method in VASP, whose static constant erred by about 25% against measured oxides. That one was 1.6 to 1.8 times too high for five of nine films with much La or Zr, and only 0.4 to 0.6 of the four highest measured constants, those of Nb₂O₅, SrTa₂O₆, LaLuO₃ and a bismuth borate.", "electronic_dielectric_constant": 4.33, "static_dielectric_constant": 15.9, "mean_born_charges_e": {"Ga": 3.01, "In": 3.23, "O": -2.11, "Si": 3.13}}, "notes_on_the_results": {"remarks": ["1 of the 6 melts showed Bragg peaks at first, and ended amorphous only when cooled again, faster."]}, "run_times": ["r²SCAN+rVV10 relaxation, perturbation theory with a field and Allen–Feldman sums in our DFT code (101 atoms): 758 s on 16 vCPUs (AMD EPYC)."]}